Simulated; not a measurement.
{"formula": "Rb2N2Te", "space_group": "C2/c", "property": "refractive index and optical absorption", "method": {"name": "r²SCAN+rVV10 by independent particles, moved to HSE06's gap, without excitons, local fields, phonons or spin–orbit coupling", "program": "dft", "known_error": "In our tests on 54 crystals with direct gaps over 1.2 eV, it missed the refractive index measured below the gap by 3% on average, while Abbe numbers were about a quarter too high, and absorption near the edge was often only half the measured."}, "notes": ["If p, d or f levels of Te form a band edge, spin–orbit coupling mixes them, which can brighten a weak or forbidden transition, though not one that parity forbids.", "The onsets share the error of HSE06's gap. In our tests on 150 semiconductors to which it gave 1 to 4 eV, HSE06 missed the measured gap by 0.3 eV on average, and was up to about 1 eV too narrow in ionic ones.", "Coordinates of k are in the reciprocal axes of the conventional cell.", "The remaining notes are on the crystal's structure and ground state.", "The gap in r²SCAN+rVV10 is typically 20 to 30% too narrow, by our tests.", "With spin–orbit coupling a gap in r²SCAN+rVV10 is usually too narrow, so it needn't be nearer the real one than the gap without."], "caution": "Some of these results are doubtful; see the notes after them.", "structure": {"cell": {"a": 10.422, "b": 6.019, "c": 10.423, "beta": 109.5}, "sites": [["Rb", "8f", 0.1254, 0.2494, 0.1245], ["N", "8f", 0.2313, 0.1753, 0.5188], ["Te", "4e", 0, 0.7496, 0.25]], "relaxed_in": "r²SCAN+rVV10", "starting_structure": "a calculated one from the Alexandria database"}, "values": {"refractive_index_at_long_wavelengths": 2.01, "electronic_permittivity": 4.04, "refractive_index_at_589_nm": 2.26, "refractive_index_at_589_nm_by_polarisation": {"along b": 2.26, "at 35° from a": 2.26, "at 54° from c": 2.27}, "birefringence_at_long_wavelengths": 0.021, "birefringence_at_589_nm": 0.013, "abbe_number": null, "onset_of_direct_absorption_at_1_per_μm_eV": 2.76, "onset_above_band_gap_eV": 0.15, "onset_of_direct_absorption_at_10_per_μm_eV": 2.81, "direct_absorption_at_589_nm_per_μm": 0, "efficiency_of_an_ideal_solar_cell_0.5_μm_thick_by_direct_absorption_percent": 7.0}, "ground_state": {"method": "r²SCAN+rVV10", "program": "dft", "energy_above_hull_meV_per_atom": 0, "magnetic_order": "none"}, "notes_on_the_results": {"notes": ["Every transition is moved up by 0.78 eV, which makes the least direct gap 2.75 eV, as in HSE06. The band gap in HSE06 is 2.62 eV, and without phonons nothing is absorbed between the two.", "The transition across r²SCAN+rVV10's least direct gap, at the zone-boundary point k = (1, 0, 0), is weak: its Kane energy 2|p|²/m is 0.53 eV, as a mean over polarisations. That is summed over the 2 transitions within about 0.03 eV of the lowest. The first transition at that point whose mean Kane energy is 1 eV or more lies 2.42 eV higher. But absorption is strong just above that gap, so the transition across the least direct gap doesn't describe the edge.", "The polarisations' onsets lie close together: their spread, from where one reaches 1 per μm to where all do, is 0.03 eV.", "Up to 10 eV, the mean ε₂, smoothed by 0.1 eV, has peaks of 9.5 at 3.0 eV, 5.2 at 5.9 eV and 3.9 at 7.9 eV.", "The mean index rises by 0.4113 from 656 to 486 nm, for an Abbe number of 3.1, which doesn't count, since the crystal absorbs at or near those wavelengths.", "Sunlight (AM1.5G) offers 4.9 mA/cm² above the band gap of 2.62 eV, of which a film 500 nm thick on a mirror, with no reflection at its front, absorbs 3.3 by direct transitions. With only the radiative loss of a perfect absorber with that gap, a film's efficiency would be 7.0%.", "Spin–orbit coupling, which is left out, narrows the least direct gap by 0.20 eV, and may move the onsets by as much."]}, "run_times": {"this_property": ["HSE06 single point with band energies (10 atoms, 32 k-points, bands at 2 k-points): 21 s on 16 vCPUs (Intel Xeon).", "r²SCAN+rVV10 single point with independent-particle optics (10 atoms, 64 k-points, 99 bands, k·p interpolation between the k-points): 76 s on 4 vCPUs (Intel Xeon).", "r²SCAN+rVV10 single point with independent-particle optics (10 atoms, 64 k-points, 1 k-point for the optics, 20 empty bands): 36 s on 4 vCPUs (Intel Xeon).", "Together these used 13 vCPU-minutes."]}}